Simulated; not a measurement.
{"formula": "CsNO3", "space_group": "Pmmn", "property": "Bader charges", "method": {"name": "r²SCAN, with Bader's analysis of the density", "program": "our DFT code", "known_error": "In our tests on over 100 crystals, our DFT code's and VASP's mean charges of an element differed by 0.01 e in the median, and by about 0.3 e at most, in perchlorates, where our DFT code's match a calculation with all the electrons."}, "notes": ["A Bader charge is not an oxidation state: in a salt it's usually smaller, and in an alloy it also counts how the atoms share the space.", "Our own script averages the atoms' charges, and gives any maximum of the density on a bond between two like atoms of a non-metal or metalloid to those atoms.", "The remaining notes are on the crystal's structure and ground state.", "The gap in r²SCAN is typically 20 to 30% too narrow, by our tests."], "structure": {"origin_choice": 2, "cell": {"a": 5.591, "b": 6.173, "c": 5.087}, "sites": [["Cs", "2a", 0.25, 0.25, 0.0991], ["N", "2b", 0.25, 0.75, 0.4921], ["O", "2b", 0.25, 0.75, 0.245], ["O", "4e", 0.25, 0.5741, 0.6153]], "relaxed_in": "r²SCAN", "starting_structure": "a calculated one from the Materials Project"}, "values": {"mean_charges_e": {"Cs": 0.92, "N": 0.87, "O": -0.6}, "mean_basin_volumes_Å3": {"Cs": 34.4, "N": 5.9, "O": 15.8}}, "ground_state": {"method": "r²SCAN", "program": "our DFT code", "energy_above_hull_meV_per_atom": 0, "magnetic_order": "none"}, "run_times": {"this_property": ["Our DFT code, r²SCAN single point with Bader charges (10 atoms, 240 k-points): 13 s on 4 vCPUs (AMD EPYC)."]}}